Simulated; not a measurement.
{"formula": "RbCrI3", "space_group": "C2/c", "property": "band gap", "method": {"name": "HSE06, without phonons or spin–orbit coupling, but for the values that name the coupling", "program": "dft", "known_error": "In our tests on 44 magnetic insulators of 3d metals, HSE06 missed the measured gap, mostly an edge of absorption, by 0.7 eV on average, and was usually too wide."}, "notes": ["The least direct gap is taken within one spin.", "That is with the moments along c, and is only an estimate, since a magnet's band edges may be other states in the two methods.", "Coordinates of k are in the reciprocal axes of the conventional cell.", "The remaining notes are on the crystal's structure and ground state.", "A real form can lie above another if it is made at high pressure or temperature. DFT can also misrank two forms, as r²SCAN puts rutile above anatase, and hcp Co above bcc.", "r²SCAN+U+rVV10 can choose the wrong magnetic order, or give one to a crystal that really has none."], "structure": {"cell": {"a": 13.615, "b": 7.961, "c": 14.181, "beta": 96.84}, "sites": [["Rb", "8f", 0.1607, 0.4783, 0.3681], ["Cr", "4a", 0, 0, 0], ["Cr", "4e", 0, 0.9689, 0.25], ["I", "8f", 0.0832, 0.2173, 0.1439], ["I", "8f", 0.088, 0.2726, 0.6474], ["I", "8f", 0.1713, 0.0138, 0.9144]], "relaxed_in": "r²SCAN+U+rVV10 (U = 1 eV on Cr)", "starting_structure": "a measured one from the Crystallography Open Database"}, "values": {"band_gap_eV": 2.34, "gap_type": "between opposite spins", "valence_top_at": "Γ", "conduction_bottom_at": "zone-boundary point k = (1, 0, 0)", "least_direct_gap_eV": 2.42, "least_direct_gap_at": "zone-boundary point k = (1, 0, 0)", "band_gap_with_spin_orbit_eV": 2.3, "sizes_of_the_largest_moments_within_atomic_spheres_μB": {"Cr": 3.7}}, "ground_state": {"method": "r²SCAN+U+rVV10", "program": "dft", "energy_above_hull_meV_per_atom": 16, "band_gap_eV": 1.04, "band_gap_with_spin_orbit_eV": 0.99, "magnetic_order": "ferrimagnetic"}, "notes_on_the_results": {"notes": ["The valence top is in the spin of the positive moments, and the conduction bottom in the other.", "The gap with spin–orbit coupling is HSE06's, less the 0.04 eV that the coupling takes from the gap in r²SCAN+U+rVV10 on this structure.", "The remaining notes are on the crystal's structure and ground state.", "The crystal's relaxation began in space group C2 with 20 atoms in the primitive cell, and ended within 0.03 Å of the higher symmetry of space group C2/c.", "The crystal lies 16 meV per atom above another structure of this formula, one from our own calculations in space group P2_1/c.", "Its opposed Cr moments are equal, as in an antiferromagnet, and it counts as ferrimagnetic only because no symmetry relates their sites."]}, "run_times": {"this_property": ["HSE06 single point with band energies (20 atoms, 15 k-points, bands at 7 k-points, spin-polarised): 2.1 min on 32 vCPUs (AMD EPYC)."]}}